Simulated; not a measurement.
{"formula": "Ca4GeS5", "space_group": "I4", "property": "relaxed structure and formation energy", "method": {"name": "r²SCAN", "program": "dft", "known_error": "On compounds other than oxides and halides in our tests, it missed measured formation enthalpies by 0.06 eV per atom and volumes by 1.6% on average. Its competing phases and elements may have used one too. Put on one zero, their energies agreed within 0.13 meV per atom in nine of ten, but about one magnetic run in fifty ended in another state."}, "notes": ["A learned potential took the relaxation's first steps, and DFT finished it. No distortion of lower symmetry was looked for, except any that an order of spins or orbitals brings, so the crystal may be unstable against one.", "The hull is built from a list of measured and predicted phases of these elements, in the same method. Most of those were relaxed by a learned potential and then loosely by DFT, which in a few left the potential's cell as it was.", "A label such as S1 counts that element's sites, in the structure's order.", "The formation energy is relative to fcc Ca, diamond Ge and orthorhombic S₈.", "Our list of phases has no other structure of this formula, so none was compared.", "The gap in r²SCAN is typically 20 to 30% too narrow, by our tests."], "structure": {"cell": {"a": 8.962, "c": 5.683}, "sites": [["Ca", "8c", 0.1016, 0.3004, 0], ["Ge", "2a", 0, 0, 0.4717], ["S", "2a", 0, 0, 0.0505], ["S", "8c", 0.0996, 0.2984, 0.4984]], "relaxed_in": "r²SCAN", "before_relaxation": {"source": "a calculated one from the Alexandria database", "space_group": "I4", "cell": {"a": 8.991, "c": 5.703}, "sites": [["Ca", "8c", 0.1015, 0.3002, 0], ["Ge", "2a", 0, 0, 0.4723], ["S", "2a", 0, 0, 0.0435], ["S", "8c", 0.0994, 0.298, 0.4984]]}}, "values": {"formation_energy_eV_per_atom": -1.986, "energy_above_hull_meV_per_atom": 54, "cohesive_energy_eV_per_atom": 4.68, "band_gap_eV": 2.46, "gap_is_direct": false, "least_direct_gap_eV": 2.95, "density_g_per_cm3": 2.86, "volume_Å3_per_atom": 22.82, "magnetic_order": "none", "dimensions_of_bonding": 3, "is_polar": true, "nearest_neighbours_Å": {"Ge–S": 2.39, "Ca–S": 2.82}, "neighbours": {"Ca": "6 S at 2.82 to 2.86 Å [CaS₆ octahedron, angles 84 to 95°]", "Ge": "5 S (1 at 2.39 and 4 at 2.82 Å) [GeS₅ square pyramid; 1 more S at 3.29 Å]", "S1": "1 Ge at 2.39 Å and 4 Ca at 2.86 Å", "S2": "5 Ca at 2.82 to 2.86 Å and 1 Ge at 2.82 Å"}, "shortest_distances_of_other_pairs_Å": {"Ca–Ge": 3.91, "Ca–Ca": 4.0}, "lowest_mixture_of_other_formulas": [{"formula": "CaS", "space_group": "Fm-3m", "share_of_atoms": 0.6, "formation_energy_eV_per_atom": -2.461, "structure_is_from": "the Materials Project"}, {"formula": "Ca2GeS4", "space_group": "Pnma", "share_of_atoms": 0.35, "formation_energy_eV_per_atom": -1.609, "structure_is_from": "the Materials Project"}, {"formula": "Ge", "share_of_atoms": 0.05}], "energy_above_that_mixture_meV_per_atom": 54}, "notes_on_the_results": {"notes": ["Through its 6 S, Ca shares edges with 9 Ca and 2 Ge, and corners with 5 Ca (Ca–S–Ca 168 to 180°) and 2 Ge. Through its 5 S, Ge shares edges with 8 Ca, and corners with 8 Ca.", "The relaxed crystal is itself among the listed phases, one from Alexandria.", "No moments survive from a start with parallel spins.", "The band gap is indirect, from the zone-boundary point k = (0.5, 0.5, 0.5) to the zone-boundary point k = (1, 0, 0). The least direct gap lies at the zone-boundary point k = (0.5, 0, 0.5). Here k is in the reciprocal axes of the conventional cell."]}, "run_times": {"relaxation_and_ground_state": ["The learned potential PET-MAD, first guess at the structure, which DFT may not use (10 atoms): 14 s on 4 vCPUs (Intel Xeon).", "r²SCAN single point, 2 runs (10 atoms): 10 s (180 k-points) and 11 s (45 k-points, spin-polarised) on 4 vCPUs (AMD EPYC).", "r²SCAN relaxation (10 atoms, 45 k-points, 5 steps): 9 s on 4 vCPUs (AMD EPYC).", "r²SCAN single point with band energies, 2 runs (10 atoms, 45 k-points): 9 s (bands at 21 k-points) and 11 s (bands at 42 k-points) on 4 vCPUs (AMD EPYC).", "Together these used 4.3 vCPU-minutes."]}}